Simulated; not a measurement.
{"step": "AlCl3* → AlCl2* + Cl*", "face": "Rh(211)", "about": "Part of a network of reactions for the thermal atomic layer deposition of Rh on itself. The slab was cut from the crystal at rev-vdW-DF2's lattice (a = 3.811 Å), and is 8.4 Å thick, with its lowest 50% of atoms held. It has (111) terraces three atoms wide, between (100) steps. In rev-vdW-DF2's tests of this slab with Cl, CO and an adatom, a finer k-mesh than the energies' moved an energy of adsorption by up to 0.02 eV (1.3%), a wider cell (where the site was the same) by 0.006 eV (0.4%), and more held layers by 0.03 eV (1.7%), where the percentages are of those energies' mean size. The clean slab has no moment in rev-vdW-DF2, but r²SCAN+rVV10 has a magnetic state that is 2 meV an atom lower, which isn't used.", "method": "Plane-wave PAW DFT in our DFT code. rev-vdW-DF2 made the structures and vibrations, from starts that learned potentials proposed, and r²SCAN+rVV10, optB88-vdW and RPBE are single points on those structures. optB88-vdW is close kin to rev-vdW-DF2, so their agreement shows little, and RPBE has no dispersion, so it binds large fragments too weakly. A star marks what is adsorbed. Each fragment is alone in its cell on a clean face, where a film that grows is crowded and rough. Energies are electronic, with no zero-point energy unless they say so. The slab is Rh72, with its lowest 36 atoms held, in a cell of 1.07 nm² by 25 Å, with a dipole correction. Its k-mesh is 2×2 shifted for structures and 3×3 for energies, which are extrapolated from a Gaussian smearing of 0.2 eV. Each energy had a search for lower electronic states. rev-vdW-DF2's also tested for a magnet, and the other methods have spin only where it found one. Wavenumbers are with the slab held still, so by the reduced mass the stretch of a bond to one of its atoms is too low, by up to about half where that atom is much the lighter. Reactants and products are each at their lowest found, and apart, from runs that aren't among those timed here. For a metal complex that any cycle doses, a whole silane, H2, O2, O3 and N2O, that is only among the forms in which it lands from the gas. Free molecules and solids were relaxed in rev-vdW-DF2 too, in cells and meshes of their own, and each method has one cutoff for them and the slab. Atoms count as bonded within 1.22 times the sum of their covalent radii plus 0.1 Å, and hollows of different stacking aren't told apart.", "search": "The learned potential PET-MAD began 18 scans and 40 guesses with the bonds half made, and refined the lowest, which it also tried at 24 other places. Another learned potential climbed from 32 copies of the lowest tops. DFT tried 2 of the lowest paths, and a lower one may exist. Moves between sites and conformers are taken to be faster than the step. One calculator jumped between all these structures, which is the likely cause of any warning on its trajectory's energy.", "known_errors": ["Against 15 barriers of small molecules on Ru, Rh, Ir and NiAl, derived from measurements (three are those of functionals that match molecular beams, one of them RPBE), the mean absolute error was 0.41 eV (46% of the mean size) in rev-vdW-DF2, 0.50 (55%) in r²SCAN+rVV10, 0.35 (39%) in optB88-vdW and 0.16 (18%) in RPBE. On average rev-vdW-DF2 put the 7 from the gas 0.56 eV (77%) too low, the 5 splittings on the surface 0.29 eV (31%) too low and the 3 recombinations 0.28 eV (22%) too high. In rev-vdW-DF2, 29 differences between them of over 0.2 eV (0.87 on average) were 58% off, and 86% had the right sign. So rev-vdW-DF2 missed our pass mark (0.2 eV and 25%, with differences under 50% off and 85% right in sign). RPBE met it. Trends between faces are barely tested. No measured case had a halogen, a precursor or a large ligand, or was on Mo or a silicide.", "In all 26 whole reactions that were checked against tabulated enthalpies (of metal halides, carbonyls and RuO₄), all four methods put the way from the gaseous precursor to the film too far uphill, by a mean 1.6 to 1.9 eV a molecule (47% to 57% of the mean size). Their spread doesn't show this error, and how it's shared among the steps is unknown.", "A random 162 steps were searched again on PET-MAD alone, about three times as hard and from another seed. In rev-vdW-DF2 its top was over 0.1 eV lower (about 14% of a typical barrier) in 24, and that much higher in 11. Only 10 of the lower ones were converged saddles that lead to the products, and those were at most 0.5 eV lower.", "As a test of the program alone, VASP made r²SCAN+rVV10 single points on the same structures for 1099 steps of smaller fragments without spin. Its barriers differed from our DFT code's by a mean 0.004 eV (0.6% of their mean size), and by at most 0.03."], "outcome": "The top is a saddle that was converged on DFT's forces, with a negative curvature along its mode. DFT relaxations from its two sides gave the structures before and after it. Those could stop at 0.05 eV/Å, so either may be a shelf and no true minimum.", "top_above_the_reactants_eV": {"rev-vdW-DF2": 0.02, "r²SCAN+rVV10": 0.02, "optB88-vdW": 0.02, "RPBE": 0.03, "range": "0.01 eV, of values near zero (0.00 eV without RPBE)"}, "top_above_the_free_molecule_eV": {"rev-vdW-DF2": -3.02, "r²SCAN+rVV10": -3.52, "optB88-vdW": -2.92, "RPBE": -1.62, "range": "1.90 eV, 69% of their mean size (0.60 eV without RPBE)", "signs": "agree"}, "reaction_energy_eV": {"rev-vdW-DF2": -0.43, "r²SCAN+rVV10": -0.47, "optB88-vdW": -0.38, "RPBE": -0.45, "range": "0.09 eV, 21% of their mean size (0.09 eV without RPBE)", "signs": "agree"}, "rates": {"about": "By transition-state theory, at kT/h over the highest in free energy of the top and the two sides, with no tunnelling, diffusion or count of equivalent paths. Where two fragments meet, a constant is per site, and is to be multiplied by both coverages. The adsorbate's atoms vibrate harmonically on a rigid slab, with imaginary modes and those under 50 cm⁻¹ raised to that, which understates the entropy of what is loosely bound.", "°C": [200, 300, 400], "forward": {"rev-vdW-DF2_zero_point_change_to_the_top_eV": -0.01, "rev-vdW-DF2_prefactor_over_the_top_at_300_°C_per_s": "2.5e+12", "log10_rate_constant_per_s": {"rev-vdW-DF2": [12.3, 12.3, 12.3], "r²SCAN+rVV10": [12.2, 12.3, 12.3], "optB88-vdW": [12.2, 12.3, 12.3], "RPBE": [12.2, 12.2, 12.3], "range": [0.1, 0.1, 0.0], "range_without_RPBE": [0.1, 0.0, 0.0]}}, "backward": {"rev-vdW-DF2_zero_point_change_to_the_top_eV": -0.01, "rev-vdW-DF2_prefactor_over_the_top_at_300_°C_per_s": "2.0e+12", "log10_rate_constant_per_s": {"rev-vdW-DF2": [7.6, 8.4, 9.0], "r²SCAN+rVV10": [7.0, 8.0, 8.6], "optB88-vdW": [8.0, 8.8, 9.3], "RPBE": [7.3, 8.2, 8.8], "range": [1.0, 0.8, 0.7], "range_without_RPBE": [1.0, 0.8, 0.7]}}, "from_the_gas": {"about": "Of an ideal gas that is trapped at every collision, and then either leaves or takes this step, on 15 sites a nm².", "collisions_per_site_and_s_at_10_Pa": [7000.0, 6400.0, 5900.0], "log10_chance_per_collision": {"rev-vdW-DF2": [0.0, 0.0, 0.0], "r²SCAN+rVV10": [0.0, 0.0, 0.0], "optB88-vdW": [0.0, 0.0, 0.0], "RPBE": [0.0, 0.0, 0.0], "range": [0.0, 0.0, 0.0], "range_without_RPBE": [0.0, 0.0, 0.0]}}}, "in_rev-vdW-DF2": {"apart": {"AlCl3*": "Al to 5 Rh; Cl to 1 Rh (×3)", "AlCl2*": "Al to 5 Rh; Cl to 1 Rh; Cl to 2 Rh", "Cl*": "Cl to 2 Rh"}, "along_the_path": {"before": {"eV_against_the_top_on_the_structures_mesh": -0.02, "parting_Al1–Cl4_Å": 2.34, "bonded": "Al to 5 Rh; Cl to 1 Rh (×3)"}, "top": {"eV_against_the_top_on_the_structures_mesh": 0.0, "parting_Al1–Cl4_Å": 2.52, "bonded": "Al to 5 Rh; Cl to 1 Rh (×3)"}, "after": {"eV_against_the_top_on_the_structures_mesh": -0.34, "parting_Al1–Cl4_Å": 3.63, "bonded": "Al to 5 Rh; Cl to 1 Rh (×2); Cl to 2 Rh"}}, "at_the_top": {"bonds_to_the_slab_Å": {"Al1–Rh(s)": [2.57, 2.58, 2.68, 2.7, 2.81], "Cl2–Rh(s)": [2.52], "Cl3–Rh(s)": [2.4], "Cl4–Rh(s)": [2.37]}, "own_bonds_Å": {"Al1–Cl2": 2.23, "Al1–Cl3": 2.3, "Al1–Cl4": 2.52}, "bader_charge_e": 0.27, "bader_charges_e": {"Al1": 2.12, "Cl2": -0.67, "Cl3": -0.62, "Cl4": -0.56}, "work_function_eV": {"clean": 5.15, "with_it": 5.39}, "d_band_centre_of_the_bonded_atoms_when_clean_eV": -1.76, "largest_move_of_a_slab_atom_Å": 0.11, "wavenumbers_cm-1": "64i 53 65 91 106 142 151 191 198 259 338 394", "structure_Å": "Al1 0.00 0.00 0.87; Cl2 1.22 1.58 1.87; Cl3 0.54 -1.78 2.22; Cl4 -2.21 0.45 2.00; Rh(s) -0.84 0.90 -1.39; Rh(s) 1.27 -0.82 -1.35; Rh(s) 1.62 1.76 -0.62; Rh(s) -2.28 -0.86 0.02; Rh(s) -0.14 -2.57 0.06"}}, "doubts": ["Some of these results are doubtful; see the notes after them."], "notes_on_the_results": {"doubts": ["On PET-MAD the molecule broke as it landed in 33 of 112 tries, so it probably also has a faster way to split than this one."]}, "run_times": ["a search for a fragment's poses with the learned potential PET-MAD (76 atoms): 817 s on 16 vCPUs (AMD EPYC).", "a search for a step's saddles with the learned potential PET-MAD (76 atoms): 1,111 s on 16 vCPUs (Intel Xeon).", "rev-vdW-DF2 search for a saddle and its ends in our DFT code, with the learned potential PET-MAD choosing the steps (76 atoms): 529 s on 16 vCPUs (AMD EPYC).", "rev-vdW-DF2 relaxation of a slab in our DFT code (72 atoms): 34 s on 16 vCPUs (AMD EPYC).", "rev-vdW-DF2 single point on a slab in our DFT code, with a search for lower electronic states, 3 runs (72 to 76 atoms): 25 to 481 s each on 16 vCPUs (AMD EPYC, Intel Xeon).", "r²SCAN+rVV10 single point on a slab in our DFT code, with a search for lower electronic states, 2 runs (72 to 76 atoms): 122 to 240 s each on 16 vCPUs (AMD EPYC, Intel Xeon).", "optB88-vdW single point on a slab in our DFT code, with a search for lower electronic states, 2 runs (72 to 76 atoms): 38 to 77 s each on 16 vCPUs (AMD EPYC, Intel Xeon).", "RPBE single point on a slab in our DFT code, with a search for lower electronic states, 2 runs (72 to 76 atoms): 29 to 55 s each on 16 vCPUs (AMD EPYC).", "searches for saddles and their ends with a learned potential, and not DFT (76 atoms): 14 s on one shared H100.", "rev-vdW-DF2 force constants of an adsorbate by finite differences in our DFT code (76 atoms): 736 s on 16 vCPUs (Intel Xeon)."]}